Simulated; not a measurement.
{"formula": "Pd3CrO6", "space_group": "Cmmm", "property": "relaxed structure and formation energy", "method": {"name": "r²SCAN", "program": "dft", "known_error": "On oxides and halides in our tests, it missed measured formation enthalpies by 0.07 eV per atom and volumes by 1% on average. Its competing phases and elements may have used any of our builds. Put on one zero, their energies agreed within 0.13 meV per atom in nine of ten, but about one magnetic run in fifty ended in another state."}, "notes": ["A learned potential took the relaxation's first steps, and DFT finished it. No distortion of lower symmetry was looked for, except any that an order of spins or orbitals brings, so the crystal may be unstable against one.", "The hull is built from a list of measured and predicted phases of these elements, in the same method. Most of those were relaxed by a learned potential and then loosely by DFT, which in a few left the potential's cell as it was.", "In our tests the cohesive energies of 22 transition metals missed by 0.4 eV per atom on average, and a compound carries its elements' errors in proportion.", "A label such as Pd1 counts that element's sites, in the structure's order.", "The formation energy is relative to fcc Pd (ferromagnetic in r²SCAN, unlike the real metal; the moments lower that metal by about 10 meV per Pd atom), antiferromagnetic bcc Cr and O₂ molecules.", "Our list of phases has no other structure of this formula, so none was compared.", "Without a U, r²SCAN can turn an insulating oxide or halide with moments into a metal.", "r²SCAN can give a metal moments that are too large, or that the real one lacks, and can choose the wrong order."], "caution": "Some of these results are doubtful; see the notes after them.", "structure": {"cell": {"a": 7.207, "b": 9.905, "c": 3.09}, "sites": [["Pd", "2a", 0, 0, 0], ["Pd", "4f", 0.25, 0.25, 0.5], ["Cr", "2b", 0.5, 0, 0], ["O", "4j", 0, 0.3689, 0.5], ["O", "8p", 0.212, 0.1236, 0]], "relaxed_in": "r²SCAN", "before_relaxation": {"source": "a calculated one from the Alexandria database", "space_group": "Cmmm", "cell": {"a": 7.268, "b": 9.993, "c": 3.185}, "sites": [["Pd", "2a", 0, 0, 0], ["Pd", "4f", 0.25, 0.25, 0.5], ["Cr", "2b", 0.5, 0, 0], ["O", "4j", 0, 0.364, 0.5], ["O", "8p", 0.2125, 0.1241, 0]]}}, "values": {"formation_energy_eV_per_atom": -0.901, "energy_above_hull_meV_per_atom": 132, "cohesive_energy_eV_per_atom": 4.18, "band_gap_eV": 0.0, "states_at_fermi_level_per_eV_per_atom": 0.08, "unenhanced_sommerfeld_coefficient_mJ_per_K2_per_mol_of_atoms": 0.18, "density_g_per_cm3": 7.04, "volume_Å3_per_atom": 11.03, "magnetic_order": "antiferromagnetic", "kind_of_order_is_decided_in_this_method": true, "net_moment_μB_per_formula_unit": 0.0, "dimensions_of_bonding": 3, "is_polar": false, "nearest_neighbours_Å": {"Pd–O": 1.96, "Cr–O": 2.02}, "neighbours": {"Pd1": "4 O at 1.96 Å [PdO₄ square, angles 77 to 103°]", "Pd2": "6 O (4 at 2.01 and 2 at 2.15 Å) [PdO₆ octahedron, angles 77 to 103°]", "Cr": "8 O (4 at 2.02 and 4 at 2.41 Å) [distorted CrO₈ cube]", "O1": "2 Cr at 2.02 Å and 2 Pd at 2.15 Å", "O2": "3 Pd (1 at 1.96 and 2 at 2.01 Å) and 1 Cr at 2.41 Å"}, "shortest_distances_of_other_pairs_Å": {"Pd–Pd": 3.09, "Cr–Cr": 3.09, "Pd–Cr": 3.43}, "lowest_mixture_of_other_formulas": [{"formula": "PdO", "space_group": "P4_2/mmc", "share_of_atoms": 0.36, "formation_energy_eV_per_atom": -0.586, "structure_is_from": "the Materials Project"}, {"formula": "Cr5O12", "space_group": "Pbcn", "share_of_atoms": 0.34, "formation_energy_eV_per_atom": -1.969, "structure_is_from": "the Materials Project"}, {"formula": "Pd2O3", "space_group": "Cmmm", "share_of_atoms": 0.3, "formation_energy_eV_per_atom": -0.51, "structure_is_from": "OQMD"}], "energy_above_that_mixture_meV_per_atom": 132}, "notes_on_the_results": {"notes": ["The states at the Fermi level are averaged over about 0.1 eV. Its bands overlap so little that this average may be what gives it most of them, so they and the Sommerfeld coefficient are only rough.", "Through its 4 O, Pd1 shares edges with 2 Cr, and corners with 8 Pd (Pd–O–Pd 120°). Through its 6 O, Pd2 shares edges with 2 Pd and 4 Cr, and corners with 6 Pd (Pd–O–Pd 114 to 120°). Through its 8 O, Cr shares edges with 10 Pd and 2 Cr.", "In its magnetic order, a distortion shifts atoms by up to 0.04 Å, which is averaged out in the structure that is given. Before that averaging, Cr has 8 O (4 at 2.00 to 2.03 and 4 at 2.39 to 2.43 Å).", "Any gap is under 0.05 eV, as the valence and conduction bands touch or nearly do. They are at most 0.01 eV apart."]}, "run_times": {"relaxation_and_ground_state": ["The learned potential PET-OMat, first guess at the structure, which DFT may not use (10 atoms): 10 s on 4 vCPUs (AMD EPYC).", "r²SCAN single point, 6 runs (10 atoms): from 11 s (288 k-points, light settings) to 20 s (288 k-points, spin-polarised, light settings) on 4 vCPUs (AMD EPYC), summing to 93 s.", "r²SCAN single point, 10 runs (spin-polarised): from 9 s (20 atoms, 144 k-points, light settings) to 65 s (20 atoms, 162 k-points, light settings) on 16 vCPUs (AMD EPYC), summing to 3.3 min.", "r²SCAN relaxation, 4 runs (spin-polarised): from 13 s (10 atoms, 336 k-points, 6 steps) to 36 s (20 atoms, 384 k-points, 2 steps) on 16 vCPUs (AMD EPYC), summing to 1.8 min.", "r²SCAN single point, 2 runs (10 atoms, 288 k-points, spin-polarised, light settings): 38 to 44 s each on 4 vCPUs (AMD EPYC).", "r²SCAN single point (10 atoms, 288 k-points, spin-polarised, light settings): 16 s on 16 vCPUs (AMD EPYC).", "r²SCAN single point with band energies, 3 runs (20 atoms, 384 k-points, spin-polarised): from 32 s (bands at 21 k-points) to 87 s (bands at 208 k-points) on 16 vCPUs (AMD EPYC), summing to 2.6 min.", "Together these used 2.3 vCPU-hours."]}}